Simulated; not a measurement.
{"formula": "Ti2Ni2Cu", "space_group": "P4/mbm", "property": "optical response and colour of a metal", "method": {"name": "r²SCAN", "program": "our DFT code", "known_error": "In our tests on 21 metals, its reflectance near 633 nm missed the measured one by 4 percentage points in the median, but by 19 to 28 in copper, TiN and AuAl₂, and in an earlier test by 38 in VN."}, "notes": ["The spectrum is that of independent particles, without local fields or spin–orbit coupling. The free electrons' damping isn't calculated, but taken as 0.1 eV. The transitions between bands are smeared by 0.1 eV, and their lifetimes, which would smooth peaks and dips, are left out.", "A reflectance is a flat surface's at normal incidence, and the colour is that of its mirror reflection in daylight. They and ε are means over polarisations. The film is free-standing and has that mean ε, and the sunlight is AM1.5G. The sphere is far smaller than the wavelength, and a value for a range is a mean over photon energy.", "r²SCAN puts the filled d bands of Cu too high, so any transitions from them begin too low, in a true metal by some tenths of an eV.", "The lowest plasmon is taken as the first energy at which ε₁ rises through zero with an ε₂ under 2, or under 5 if that zero is sharp. The strongest peak of energy loss can lie far higher. Over 8 eV ε₁ often grazes zero, so the plasmon can be many eV wide, and another zero could have counted. Its energy hasn't been tested against measurement."], "values": {"unscreened_plasma_energy_of_free_electrons_eV": 3.6, "least_unscreened_plasma_energy_over_polarisations_eV": 3.0, "polarisation_of_plasmon_and_onset": "along c", "lowest_plasmon_eV": 14.49, "interband_onset_eV": null, "reflectance_percent": {"450 nm": 57, "550 nm": 55, "633 nm": 56, "650 nm": 55}, "permittivity_at_633_nm": {"ε1": 4.9, "ε2": 27}, "interband_ε2": {"0.5 eV": 68, "0.75 eV": 46, "1 eV": 35, "1.25 eV": 25, "1.5 eV": 22, "2 eV": 26, "3 eV": 18, "5 eV": 8.5}, "colour_CIELAB": {"L*": 79, "a*": 1, "b*": -2, "C*": 2}, "sunlight_absorbed_by_an_opaque_piece_percent": 42, "daylight_through_a_10_nm_film_percent": 18, "width_of_hyperbolic_range_eV": 0.0, "absorption_of_a_small_sphere_in_water_um2_per_um3": {"400 to 700 nm": 11, "700 to 1350 nm": 5.2}, "mean_interband_ε2_from_800_to_2500_nm": 37}, "structure": {"cell": {"a": 6.677, "c": 2.975}, "sites": [["Ti", "4g", 0.1717, 0.6717, 0], ["Ni", "4h", 0.3706, 0.8706, 0.5], ["Cu", "2b", 0, 0, 0.5]], "relaxed_in": "r²SCAN", "starting_structure": "a calculated one from the Alexandria database"}, "ground_state": {"method": "r²SCAN", "program": "our DFT code", "energy_above_hull_meV_per_atom": 61, "magnetic_order": "none"}, "repeats": [{"of": "a metal's optical spectrum", "report": ["Where the record gives no value, any figure that this repeat has for it isn't a value either.", "Optical spectrum by independent particles, in VASP with r²SCAN, on the structure that r²SCAN relaxed in our DFT code, without local fields or spin–orbit coupling. It takes from our DFT code what the highest bands add to ε₁. The free electrons' damping isn't calculated, but taken as 0.1 eV. VASP smears the transitions by 0.25 eV, against 0.1 in our DFT code, so more of the lowest ones' absorption can show at 0.5 eV.", "The free electrons' plasma energy is 3.51 eV (2.9 across c and 4.5 along c). The plasmon is given for light polarised along c, where the crystal conducts best. That polarisation's ε₁ first rises through zero at 1.57 eV, but with an ε₂ of 23 that is too damped to count as a plasmon. The lowest zero that is sharp, or has little loss, is the plasmon at 14.41 eV.", "The transitions between bands give a mean ε₂ of 79 at 0.5 eV, 35 at 1 eV, 25 at 2 eV, 18 at 3 eV and 8.6 at 5 eV. For light polarised along c, their ε₂ is already over 1 at 0.3 eV, the lowest energy that is looked at, so no onset is given. A clear window, in which it stays under 1 just above the plasmon, is looked for only where the plasmon lies under 5 eV.", "At 633 nm (1.96 eV) the mean ε is 4.7 + 25i, which carries no surface plasmon at this wavelength, so that the quality −ε₁/ε₂ counts as 0, and a flat surface reflects 55%, as a mean over polarisations. By axis it reflects 56% across c and 53% along c, a contrast of 3 points.", "It reflects 57% at 450 nm, 55% at 550 nm and 55% at 650 nm. In daylight that is a lightness L* of 79, with a* = 0 (red is positive and green negative) and b* = −1 (yellow is positive and blue negative), for a chroma of 1.", "An opaque piece absorbs 42% of sunlight (AM1.5G), and a free film 10 nm thick, with its ε averaged over directions, would pass 18% of daylight.", "A sphere of it in water, far smaller than the wavelength, has a cross-section for absorption, in μm² for each μm³, of 11 from 400 to 700 nm and 4.9 from 700 to 1350 nm, as means over photon energy. It has no strong, clear peak between 0.5 and 5 eV, but rises to 55 by 5 eV. The sphere's plasmon needs ε₁ near −3.5 and a small ε₂.", "From 800 to 2500 nm the transitions between bands give a mean ε₂ of 40. Within that range their ε₂ is 79 at 0.5 eV, 50 at 0.75 eV, 35 at 1 eV, 27 at 1.25 eV and 24 at 1.5 eV.", "From 1.10 eV to 1.57 eV, ε₁ is negative for one polarisation and positive for another, and that is the widest of several such stretches. But to count as hyperbolic it has to be larger in size than ε₂ in both, and no such range is 0.05 eV wide. Within that stretch it comes nearest at 1.33 eV, where ε is 5.0 + 25i across c and −6.1 + 30i along c.", "These values are from the mean of the spectra on several k-meshes, whose plasma energies are 3.5, 3.5 and 3.5 eV."]}], "notes_on_the_results": {"notes": ["The free electrons' plasma energy is 3.60 eV (3.0 across c and 4.6 along c). The plasmon is given for light polarised along c, where the crystal conducts best. That polarisation's ε₁ first rises through zero at 1.56 eV, but with an ε₂ of 21 that is too damped to count as a plasmon. The lowest zero that is sharp, or has little loss, is the plasmon at 14.49 eV.", "Up to 8 eV, the mean ε₂ of the transitions between bands has a local peak of 16 at 4.2 eV. For light polarised along c, the ε₂ of the transitions between bands is already over 1 at 0.3 eV, the lowest energy that is looked at, so no onset is given. A clear window, in which it stays under 1 just above the plasmon, is looked for only where the plasmon lies under 5 eV.", "At 633 nm, depending on the polarisation, it reflects 58% across c and 52% along c, a contrast of 6 points.", "The absorption of a small sphere of it in water has no strong, clear peak between 0.5 and 5 eV, but rises to 55 μm² per μm³ by 5 eV. The sphere's plasmon needs ε₁ near −3.5 and a small ε₂.", "From 1.19 eV to 1.55 eV, ε₁ is negative for one polarisation and positive for another, and that is the widest of several such stretches. But to count as hyperbolic it has to be larger in size than ε₂ in both, and no such range is 0.05 eV wide. Within that stretch it comes nearest at 1.35 eV, where ε is 6.3 + 24i across c and −7.2 + 27i along c."]}, "run_times": {"this_property": ["Our DFT code, r²SCAN single point with independent-particle optics (10 atoms, 450 k-points, 225-point k-mesh for the optics, 165 bands, k·p interpolation between the k-points): 78 s on 4 vCPUs (Intel Xeon)."]}}